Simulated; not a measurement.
{"step": "SiH3OC(CH3)(CHC(CH3)(O))* → acac* + SiH3*", "abbreviations": {"acac": "acetylacetonate, C5H7O2"}, "face": "Rh(111)", "about": "Part of a network of reactions for the thermal atomic layer deposition of Rh on itself. The slab was cut from the crystal at rev-vdW-DF2's lattice (a = 3.811 Å), and is 6.6 Å thick, with its lowest 50% of atoms held. In rev-vdW-DF2's tests of this slab with Cl, CO and an adatom, a finer k-mesh than the energies' moved an energy of adsorption by up to 0.01 eV (0.6%), a wider cell (where the site was the same) by 0.04 eV (2.1%), and more held layers by 0.06 eV (3.0%), where the percentages are of those energies' mean size. The clean slab has no moment in rev-vdW-DF2, but r²SCAN+rVV10 has a magnetic state that is 3 meV an atom lower, which isn't used.", "method": "Plane-wave PAW DFT in our DFT code. rev-vdW-DF2 made the structures and vibrations, from starts that learned potentials proposed, and r²SCAN+rVV10, optB88-vdW and RPBE are single points on those structures. optB88-vdW is close kin to rev-vdW-DF2, so their agreement shows little, and RPBE has no dispersion, so it binds large fragments too weakly. A star marks what is adsorbed. Each fragment is alone in its cell on a clean face, where a film that grows is crowded and rough. Energies are electronic, with no zero-point energy unless they say so. The slab is Rh64, with its lowest 32 atoms held, in a cell of 1.01 nm² by 27.5 Å, with a dipole correction. Its k-mesh is 2×2 shifted for structures and 3×3 shifted for energies, which are extrapolated from a Gaussian smearing of 0.2 eV. Each energy had a search for lower electronic states. rev-vdW-DF2's also tested for a magnet, and the other methods have spin only where it found one. Wavenumbers are with the slab held still, so by the reduced mass the stretch of a bond to one of its atoms is too low, by up to about half where that atom is much the lighter. Reactants and products are each at their lowest found, and apart, from runs that aren't among those timed here. For a metal complex that any cycle doses, a whole silane, H2, O2, O3 and N2O, that is only among the forms in which it lands from the gas. Free molecules and solids were relaxed in rev-vdW-DF2 too, in cells and meshes of their own, and each method has one cutoff for them and the slab. Atoms count as bonded within 1.22 times the sum of their covalent radii plus 0.1 Å, and hollows of different stacking aren't told apart.", "search": "The learned potential PET-MAD began 36 scans and 80 guesses with the bonds half made, and refined the lowest. Another learned potential climbed from 32 copies of the lowest tops. A second search began from a low pose of SiH3OC(CH3)(CHC(CH3)(O))* that DFT had relaxed, and DFT also tried pulling that apart. DFT tried 2 of the lowest paths, and a lower one may exist. Moves between sites and conformers are taken to be faster than the step. One calculator jumped between all these structures, which is the likely cause of any warning on its trajectory's energy.", "known_errors": ["Against 15 barriers of small molecules on Ru, Rh, Ir and NiAl, derived from measurements (three are those of functionals that match molecular beams, one of them RPBE), the mean absolute error was 0.41 eV (46% of the mean size) in rev-vdW-DF2, 0.50 (55%) in r²SCAN+rVV10, 0.35 (39%) in optB88-vdW and 0.16 (18%) in RPBE. On average rev-vdW-DF2 put the 7 from the gas 0.56 eV (77%) too low, the 5 splittings on the surface 0.29 eV (31%) too low and the 3 recombinations 0.28 eV (22%) too high. In rev-vdW-DF2, 29 differences between them of over 0.2 eV (0.87 on average) were 58% off, and 86% had the right sign. So rev-vdW-DF2 missed our pass mark (0.2 eV and 25%, with differences under 50% off and 85% right in sign). RPBE met it. Trends between faces are barely tested. No measured case had a halogen, a precursor or a large ligand, or was on Mo or a silicide.", "A random 162 steps were searched again on PET-MAD alone, about three times as hard and from another seed. In rev-vdW-DF2 its top was over 0.1 eV lower (about 14% of a typical barrier) in 24, and that much higher in 11. Only 10 of the lower ones were converged saddles that lead to the products, and those were at most 0.5 eV lower.", "As a test of the program alone, VASP made r²SCAN+rVV10 single points on the same structures for 1099 steps of smaller fragments without spin. Its barriers differed from our DFT code's by a mean 0.004 eV (0.6% of their mean size), and by at most 0.03."], "outcome": "In DFT a rough band between a minimum of the reactants and one of the products showed no saddle above both, so the top is the highest minimum on it.", "top_above_the_reactants_eV": {"r²SCAN+rVV10": 1.18, "optB88-vdW": 0.82, "RPBE": -0.13}, "top_above_the_free_molecule_eV": {"r²SCAN+rVV10": -1.14, "optB88-vdW": -1.02, "RPBE": 0.18, "signs": "differ, but only by RPBE's"}, "rates": {"about": "By transition-state theory, at kT/h over the highest in free energy of the top and the two sides, with no tunnelling, diffusion or count of equivalent paths. Where two fragments meet, a constant is per site, and is to be multiplied by both coverages. The adsorbate's atoms vibrate harmonically on a rigid slab, with imaginary modes and those under 50 cm⁻¹ raised to that, which understates the entropy of what is loosely bound.", "°C": [200, 300, 400], "forward": {"rev-vdW-DF2_zero_point_change_to_the_top_eV": 0.05, "rev-vdW-DF2_prefactor_over_the_top_at_300_°C_per_s": "3.6e+14", "log10_rate_constant_per_s": {"rev-vdW-DF2": [3.9, 5.9, 7.2], "r²SCAN+rVV10": [1.4, 3.8, 5.4], "optB88-vdW": [5.2, 6.9, 8.1], "RPBE": [13.0, 13.1, 13.1], "range": [11.6, 9.3, 7.7], "range_without_RPBE": [3.8, 3.1, 2.7]}}, "from_the_gas": {"about": "Of an ideal gas that is trapped at every collision, and then either leaves or takes this step, on 15 sites a nm².", "collisions_per_site_and_s_at_10_Pa": [7100.0, 6400.0, 5900.0], "log10_chance_per_collision": {"rev-vdW-DF2": [0.0, 0.0, 0.0], "r²SCAN+rVV10": [0.0, 0.0, 0.0], "optB88-vdW": [0.0, 0.0, 0.0], "RPBE": [-9.0, -8.4, -7.8], "range": [9.0, 8.4, 7.8], "range_without_RPBE": [0.0, 0.0, 0.0]}}}, "in_rev-vdW-DF2": {"apart": {"SiH3OC(CH3)(CHC(CH3)(O))*": "C to 1 Rh (×2); O to 1 Rh (×2); C to 2 Rh", "acac*": "C to 1 Rh (×3); O to 2 Rh; O to 1 Rh"}, "along_the_path": {"before": {"eV_against_the_top_on_the_structures_mesh": 0.0, "parting_O14–Si15_Å": 1.69, "bonded": "O to 1 Rh"}, "top": {"eV_against_the_top_on_the_structures_mesh": 0.0, "parting_O14–Si15_Å": 1.69, "bonded": "O to 1 Rh"}, "after": {"eV_against_the_top_on_the_structures_mesh": -2.71, "parting_O14–Si15_Å": 3.14, "bonded": "C to 1 Rh (×3); O to 1 Rh; O to 2 Rh; Si to 3 Rh; H to 3 Rh (×2)"}}, "at_the_top": {"bonds_to_the_slab_Å": {"O6–Rh(s)": [2.1]}, "own_bonds_Å": {"C1–C5": 1.49, "C5–O6": 1.27, "C5–C7": 1.44, "C7–C9": 1.37, "C9–C10": 1.48, "C9–O14": 1.35, "O14–Si15": 1.69, "Si15–H16": 1.49, "Si15–H17": 1.48, "Si15–H18": 1.49}, "bader_charge_e": 0.01, "bader_charges_e": {"C1": -0.02, "C5": 0.82, "O6": -1.09, "C7": -0.04, "C9": 0.57, "C10": 0.02, "O14": -1.35, "Si15": 2.79}, "work_function_eV": {"clean": 5.43, "with_it": 3.86}, "d_band_centre_of_the_bonded_atoms_when_clean_eV": -1.77, "largest_move_of_a_slab_atom_Å": 0.1, "wavenumbers_cm-1": "24 27 43 51 66 91 107 133 140 153 192 206 221 280 355 413 469 518 568 595 688 705 737 788 877 915 927 940 969 976 986 992 1012 1178 1277 1306 1319 1359 1379 1389 1407 1414 1469 1564 2167 2190 2219 2745 2774 2945 2995 3029 3056 3077", "structure_Å": "C1 0.00 0.00 3.11; H2 0.76 0.71 2.74; H3 -0.01 -0.85 2.38; H4 0.29 -0.40 4.09; C5 -1.35 0.63 3.12; O6 -1.72 1.37 2.16; C7 -2.25 0.33 4.19; H8 -1.89 -0.38 4.93; C9 -3.54 0.80 4.31; C10 -4.18 1.84 3.47; H11 -4.48 1.40 2.49; H12 -5.09 2.22 3.95; H13 -3.49 2.66 3.22; O14 -4.36 0.32 5.27; Si15 -4.16 -1.09 6.16; H16 -3.02 -0.94 7.11; H17 -5.43 -1.23 6.91; H18 -3.91 -2.23 5.24; Rh(s) -1.27 1.42 0.10"}}, "notes": ["SiH3* has no energy, as it relaxed to 3 H* + Si*.", "SiH3OC(CH3)(CHC(CH3)(O))* is taken as it lands from the gas, with no full bond from its Si to the slab. A form with one may be much lower, and may be the one in which it lands on another face.", "Past the top further bonds part, to give acac* + SiH* + 2 H*, so the path doesn't end at the equation's products, and any backward rate follows only from detailed balance.", "In RPBE the reactant lies above the free molecule at this structure, so that method's rates here mean little.", "In RPBE the top lies below the reactants or the products, so the barrier is only the rise to the higher of those."], "doubts": ["Some of these results are doubtful; see the notes after them."], "notes_on_the_results": {"doubts": ["On PET-MAD the molecule broke as it landed in 56 of 64 tries, so it probably also has a faster way to split than this one."]}, "run_times": ["a search for a fragment's poses with the learned potential PET-MAD (82 atoms): 510 s on 16 vCPUs (AMD EPYC).", "a search for a step's saddles with the learned potential PET-MAD, 2 runs (82 atoms): 1,594 to 2,669 s each on 16 vCPUs (AMD EPYC).", "rev-vdW-DF2 search for a saddle and its ends in our DFT code, with the learned potential PET-MAD choosing the steps, 2 runs (82 atoms): 1,769 to 3,275 s each on 16 vCPUs (AMD EPYC).", "rev-vdW-DF2 relaxation of a slab in our DFT code (64 atoms): 27 s on 16 vCPUs (AMD EPYC).", "rev-vdW-DF2 single point on a slab in our DFT code, with a search for lower electronic states, 3 runs (64 to 82 atoms): 22 to 460 s each on 16 vCPUs (AMD EPYC).", "r²SCAN+rVV10 single point on a slab in our DFT code, with a search for lower electronic states, 2 runs (64 to 82 atoms): 122 to 217 s each on 16 vCPUs (AMD EPYC).", "optB88-vdW single point on a slab in our DFT code, with a search for lower electronic states, 2 runs (64 to 82 atoms): 34 to 70 s each on 16 vCPUs (AMD EPYC).", "RPBE single point on a slab in our DFT code, with a search for lower electronic states, 2 runs (64 to 82 atoms): 29 to 86 s each on 16 vCPUs (AMD EPYC).", "searches for saddles and their ends with a learned potential, and not DFT (82 atoms): 18 s on one shared H100.", "rev-vdW-DF2 force constants of an adsorbate by finite differences in our DFT code, 3 runs (82 atoms): 736 to 921 s each on 16 vCPUs (AMD EPYC)."]}